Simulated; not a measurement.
{"formula": "Rb2NaPu3O12", "space_group": "R-3m", "property": "orbital make-up of the electronic states", "method": {"name": "r²SCAN+U (U = 1 eV on Pu), with Löwdin's projections of the states", "program": "dft", "known_error": "We haven't tested it with a U on an f shell, and without a U another choice of orbitals often changes a share by 10 to 60% of itself, and typically moves a centre by 0.1 eV, or by 0.3 for an early metal's d and 0.7 for a metal's p."}, "notes": ["The DFT code projects the states on free atoms' orbitals, made orthogonal by Löwdin's method, and our own script averages over energy, so counts and shares are approximate.", "A shell's centre is the mean energy of the middle 80% of its filled states, over all its element's atoms, and its marks are the means around their 10% and 90% points. Its count includes its share of the bonds, so a formally empty shell has one too.", "What a shell has below the lowest energy that is counted, as in the 2s bands of N, O and F, is left out, so its count can be short.", "Energies are from the valence-band top, and states are counted down to −12 eV, or −17 for Rb 4p. A shell may have gaps between its marks, so its centre is a mean and needn't be a level. Weight in a distant band can pull a mark far out, and the centre too.", "The U lowers the filled states of the shell that it acts on and raises the empty ones, so these figures depend on its size.", "In reality the 5f states of Pu are much changed by spin–orbit coupling and by correlation, which are left out, so their figures are only a rough guide.", "The shares of the highest filled and the lowest empty state are means over any states that are degenerate with them. Those within 0.3 eV can differ, since a flatter band nearby can outweigh that state.", "The rest of the states lies in shells that aren't named, such as most elements' outer s, or in no orbital, as between the atoms. Most metals' empty p shells aren't projected on, so their neighbours' counts and shares take in part of that weight.", "The d shell of Pu is wide enough to take in part of the neighbours' states, so its weight in the filled states can be too high.", "These states are calculated without spin–orbit coupling, which would split Rb 4p.", "The remaining notes are on the crystal's structure and ground state.", "With spin–orbit coupling a gap in r²SCAN+U is usually too narrow, so it needn't be nearer the real one than the gap without.", "r²SCAN+U can choose the wrong magnetic order, or give one to a crystal that really has none."], "caution": "The crystal's structure or ground state is in some doubt; see the notes after the results.", "structure": {"cell": {"a": 7.979, "c": 17.28}, "sites": [["Rb", "6c", 0, 0, 0.3823], ["Na", "3a", 0, 0, 0], ["Pu", "9d", 0.5, 0, 0.5], ["O", "18h", 0.1283, 0.8717, 0.1778], ["O", "18h", 0.1515, 0.8485, 0.9367]], "relaxed_in": "r²SCAN+U (U = 1 eV on Pu)", "starting_structure": "a calculated one from the Alexandria database"}, "values": {"filled_shells": {"Rb 4p": {"electrons_per_atom": 6.0, "centre_eV": -9.46, "lower_mark_eV": -9.6, "upper_mark_eV": -9.4}, "Pu 6d": {"electrons_per_atom": 1.6, "centre_eV": -3.45, "lower_mark_eV": -4.1, "upper_mark_eV": -2.3}, "Pu 5f": {"electrons_per_atom": 4.8, "centre_eV": -1.99, "lower_mark_eV": -3.3, "upper_mark_eV": -0.8}, "O 2p": {"electrons_per_atom": 4.4, "centre_eV": -2.31, "lower_mark_eV": -3.9, "upper_mark_eV": -0.4}}, "shares_within_0.3_eV_of_the_valence_band_top_percent": {"O 2p": 79, "Pu 5f": 14, "the rest": 7}, "shares_within_0.3_eV_of_the_conduction_band_bottom_percent": {"Pu 5f": 88, "O 2p": 10, "the rest": 2}, "shares_of_the_highest_filled_state_percent": {"O 2p": 74, "Pu 5f": 17, "the rest": 8}, "shares_of_the_lowest_empty_state_percent": {"Pu 5f": 98, "O 2p": 1, "the rest": 1}, "other_spins_edge_below_the_valence_band_top_eV": 0.09, "other_spins_edge_above_the_conduction_band_bottom_eV": 0.05, "top_and_bottom_have_opposite_spins": true}, "ground_state": {"method": "r²SCAN+U", "program": "dft", "energy_above_hull_meV_per_atom": 77, "magnetic_order": "ferrimagnetic", "kind_of_order_is_decided_in_this_method": false}, "notes_on_the_results": {"notes": ["The highest energy at which Rb 4p holds most of the states is −9.39 eV, and the next band begins 4.90 eV above that.", "The remaining notes are on the crystal's structure and ground state.", "The ground state's moments on plutonium are the spins alone, without the orbital moments that spin–orbit coupling brings. The real moments on plutonium, and their order, may be quite different, or they may vanish.", "The magnetic order is undecided, since the lowest states are too close to rank with confidence.", "The electrons with a U may settle in several states, and this is the lowest that a search found in this cell."]}, "run_times": {"this_property": ["r²SCAN+U single point with density of states (18 atoms, 4×4×4 k-mesh, 9×9×9 k-mesh for the density of states, spin-polarised): 51 s on 16 vCPUs (AMD EPYC)."]}}